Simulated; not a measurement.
{"formula": "C15H14O2S", "space_group": "P-1", "property": "band gap", "method": {"name": "HSE06, without phonons or spin–orbit coupling, but for the values that name the coupling", "program": "dft", "known_error": ""}, "notes": ["HSE06's band edges were sought on its k-mesh, at points where the ground state's bands lie at or near their edges, and where its own levels pointed to a narrower gap. So a place that symmetry doesn't fix is usually taken from those bands, and is only rough.", "Coordinates of k are in the reciprocal axes of the conventional cell."], "values": {"band_gap_eV": 2.73, "gap_type": "indirect, but nearly direct", "valence_top_at": "zone-boundary point k = (0.5, −0.5, 0.5)", "conduction_bottom_at": "zone-boundary point k = (0, 0, 0.5)", "least_direct_gap_eV": 2.74, "least_direct_gap_at": "near k = (−0.38, 0.34, 0.41)", "band_gap_with_spin_orbit_eV": 2.73}, "structure": {"cell": {"a": 7.264, "b": 7.734, "c": 12.103, "alpha": 97.98, "beta": 92.53, "gamma": 116.44}, "sites": [["C", "2i", 0.155, 0.048, 0.3537], ["C", "2i", 0.1562, 0.2115, 0.3167], ["C", "2i", 0.1765, 0.9093, 0.2778], ["C", "2i", 0.1818, 0.2365, 0.2063], ["C", "2i", 0.2034, 0.929, 0.165], ["C", "2i", 0.2091, 0.0989, 0.1301], ["C", "2i", 0.2211, 0.7745, 0.0929], ["C", "2i", 0.2579, 0.7581, 0.9843], ["C", "2i", 0.2704, 0.5829, 0.931], ["C", "2i", 0.267, 0.6835, 0.7381], ["C", "2i", 0.2756, 0.7308, 0.5323], ["C", "2i", 0.2843, 0.5575, 0.8098], ["C", "2i", 0.2839, 0.632, 0.6282], ["C", "2i", 0.3166, 0.4078, 0.7512], ["C", "2i", 0.3497, 0.2498, 0.7915], ["H", "2i", 0.135, 0.0294, 0.4402], ["H", "2i", 0.1365, 0.3208, 0.3745], ["H", "2i", 0.1705, 0.7783, 0.304], ["H", "2i", 0.1484, 0.6344, 0.4666], ["H", "2i", 0.183, 0.3632, 0.1769], ["H", "2i", 0.2, 0.6502, 0.1328], ["H", "2i", 0.2064, 0.1389, 0.8147], ["H", "2i", 0.2443, 0.2465, 0.0095], ["H", "2i", 0.2415, 0.8091, 0.7665], ["H", "2i", 0.252, 0.8583, 0.5626], ["H", "2i", 0.2799, 0.8728, 0.9372], ["H", "2i", 0.4046, 0.177, 0.7268], ["H", "2i", 0.4194, 0.7813, 0.4934], ["H", "2i", 0.4632, 0.3107, 0.8662], ["O", "2i", 0.2406, 0.1224, 0.0243], ["O", "2i", 0.269, 0.4594, 0.9873], ["S", "2i", 0.323, 0.4251, 0.6119]], "relaxed_in": "r²SCAN+rVV10", "starting_structure": "a measured one from the Crystallography Open Database"}, "ground_state": {"method": "r²SCAN+rVV10", "program": "dft", "energy_above_hull_meV_per_atom": 173, "band_gap_eV": 2.06, "magnetic_order": "none"}, "notes_on_the_results": {"notes": ["Spin–orbit coupling doesn't change the gap in r²SCAN on this structure, and so is taken not to change HSE06's.", "The remaining notes are on the crystal's structure and ground state.", "Its volume ends 8% smaller than in the measured structure from which it began. The calculation leaves out thermal and zero-point expansion."]}, "run_times": {"this_property": ["HSE06 single point with band energies (64 atoms, 18 k-points, bands at 8 k-points): 77 s on 32 vCPUs (Intel Xeon).", "r²SCAN single point, 2 runs (64 atoms): 12 s (18 k-points) and 60 s (75 k-points) on 16 vCPUs (Intel Xeon).", "r²SCAN single point with band energies, 3 runs (64 atoms, 18 k-points): from 11 s (bands at 15 k-points) to 30 s (bands at 90 k-points) on 16 vCPUs (Intel Xeon), summing to 69 s.", "r²SCAN+SOC single point with band energies (64 atoms, 18 k-points, with a search for the band edges over many further k-points): 35 s on 16 vCPUs (Intel Xeon).", "Together these used 88 vCPU-minutes.", "Of these, the runs added for a study of the band edges with spin–orbit coupling (methods run: r²SCAN, r²SCAN+SOC) used 47 vCPU-minutes.", "A calculation may also rest on runs that weren't added for it."]}}